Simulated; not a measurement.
{"formula": "Cr4GaAlC2", "space_group": "P-6m2", "property": "plasma frequency and Fermi velocity", "method": {"name": "r²SCAN", "program": "The DFT code and BoltzTraP2 26.3.1", "known_error": "In our tests on 28 metals, its plasma frequencies missed the measured ones by 13% in the median and were mostly too high, most of all in the magnets Fe and FeSn, at 1.7 and 2.6 times the measured."}, "notes": ["BoltzTraP2 interpolated the bands from 504 irreducible k-points. The sums over the Fermi surface are at 300 K, without spin–orbit coupling. The plasma frequency is Drude's, unscreened. All electrons are taken to have one mean free path λ, which isn't calculated. Correlations that make electrons heavier are left out.", "These are the figures of the magnetic order that is given, and can change much with that order.", "The remaining notes are on the crystal's structure and ground state.", "r²SCAN puts the magnetic metals Cr, Fe and Co too low in energy beside many of their compounds, so one that has been made can seem unstable, most of all where that element is among its competing phases.", "r²SCAN can give a metal moments that are too large, or that the real one lacks, and can choose the wrong order."], "caution": "The crystal's structure or ground state is in some doubt; see the notes after the results.", "values": {"plasma_frequency_eV": 2.66, "rms_fermi_velocity_1e5_m_per_s": 2.61, "resistivity_times_mean_free_path_1e-16_ohm_m2": 19.0, "lowest_plasma_frequency_eV": 1.67, "highest_plasma_frequency_eV": 3.04, "resistivity_times_mean_free_path_along_best_axis_1e-16_ohm_m2": 15.1, "resistivity_times_mean_free_path_along_worst_axis_1e-16_ohm_m2": 39.6}, "structure": {"cell": {"a": 2.867, "c": 12.709}, "sites": [["Cr", "2g", 0, 0, 0.3348], ["Cr", "2h", "1/3", "2/3", 0.1628], ["Ga", "1a", 0, 0, 0], ["Al", "1d", "1/3", "2/3", 0.5], ["C", "2i", "2/3", "1/3", 0.2488]], "relaxed_in": "r²SCAN", "starting_structure": "a calculated one from the Materials Project"}, "ground_state": {"method": "r²SCAN", "program": "dft", "energy_above_hull_meV_per_atom": 1, "magnetic_order": "antiferromagnetic"}, "notes_on_the_results": {"notes": ["The plasma frequency is 3.04 eV in the ab plane and 1.67 along c, with a root mean square of 2.66. On their own k-mesh, these sums have 0.45 states per eV and atom at the Fermi level.", "The resistivity times λ is 15.1 × 10⁻¹⁶ Ω m² in the ab plane and 39.6 along c, with a harmonic mean of 19.0.", "The remaining notes are on the crystal's structure and ground state.", "In its magnetic order, a distortion strains the crystal by up to 0.4% and shifts atoms by up to 0.04 Å, which is averaged out in the structure that is given."]}, "run_times": {"this_property": ["r²SCAN single point with band energies, 5 runs (16 atoms, 504 k-points, spin-polarised): from 37 s (bands at 88 k-points) to 1.7 min (bands at 504 k-points) on 16 vCPUs (AMD EPYC), summing to 5.7 min.", "BoltzTraP2, band interpolation and Boltzmann transport, 3 runs (16 atoms): from 5 s (18 bands, 88 irreducible k-points) to 6 s (20 bands, 504 irreducible k-points) on 4 vCPUs (Intel Xeon), summing to 16 s.", "Together these used 92 vCPU-minutes."]}}